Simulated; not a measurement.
{"formula": "NaScSnBr6", "space_group": "P-31c", "property": "orbital make-up of the electronic states", "method": {"name": "r²SCAN+rVV10, with Löwdin's projections of the states", "program": "our DFT code", "known_error": "In our tests on 61 crystals, our DFT code and VASP agreed within 0.05 eV on a centre and 1 point on a share nine times in ten, but another choice of orbitals often changes a share by 10 to 60% of itself, and typically moves a centre by 0.1 eV, or by 0.3 for an early metal's d and 0.7 for a metal's p."}, "notes": ["Our DFT code projects the states on free atoms' orbitals, made orthogonal by Löwdin's method, and our own script averages over energy, so counts and shares are approximate.", "A shell's centre is the mean energy of the middle 80% of its filled states, over all its element's atoms, and its marks are the means around their 10% and 90% points. Its count includes its share of the bonds, so a formally empty shell has one too.", "Energies are from the valence-band top, and states are counted down to −17 eV. A shell may have gaps between its marks, so its centre is a mean and needn't be a level. Weight in a distant band can pull a mark far out, and the centre too.", "The shares of the highest filled and the lowest empty state are means over any states that are degenerate with them. Those within 0.3 eV can differ, since a flatter band nearby can outweigh that state.", "The rest of the states lies in shells that aren't named, such as most elements' outer s, or in no orbital, as between the atoms. Most metals' empty p shells aren't projected on, so their neighbours' counts and shares take in part of that weight.", "The d shell of Sc is wide enough to take in part of the neighbours' states, so its weight in the filled states can be too high.", "These states are calculated without spin–orbit coupling, which would split Br 4p and Sn 5p.", "The remaining notes are on the crystal's structure and ground state.", "The gap of a halide in r²SCAN+rVV10 is typically 25 to 35% too narrow, by our tests."], "values": {"filled_shells": {"Sc 3d": {"electrons_per_atom": 1.5, "centre_eV": null, "lower_mark_eV": null, "upper_mark_eV": -1.5}, "Sn 5s": {"electrons_per_atom": 1.9, "centre_eV": -5.14, "lower_mark_eV": -7.2, "upper_mark_eV": -0.5}, "Sn 5p": {"electrons_per_atom": 1.4, "centre_eV": null, "lower_mark_eV": null, "upper_mark_eV": -2.2}, "Br 4p": {"electrons_per_atom": 5.5, "centre_eV": -2.33, "lower_mark_eV": -3.7, "upper_mark_eV": -1.1}}, "shares_within_0.3_eV_of_the_valence_band_top_percent": {"Br 4p": 69, "Sn 5s": 26, "Sc 3d": 2, "Sn 5p": 1, "the rest": 2}, "shares_within_0.3_eV_of_the_conduction_band_bottom_percent": {"Sc 3d": 76, "Sn 5p": 15, "Br 4p": 6, "the rest": 4}, "shares_of_the_highest_filled_state_percent": {"Br 4p": 71, "Sn 5s": 27, "the rest": 1}, "shares_of_the_lowest_empty_state_percent": {"Sc 3d": 74, "Sn 5p": 20, "Br 4p": 3, "the rest": 3}}, "structure": {"cell": {"a": 7.086, "c": 12.569}, "sites": [["Na", "2c", "1/3", "2/3", 0.25], ["Sc", "2d", "2/3", "1/3", 0.25], ["Sn", "2b", 0, 0, 0], ["Br", "12i", 0.0247, 0.3645, 0.6276]], "relaxed_in": "r²SCAN+rVV10", "starting_structure": "a calculated one from the Alexandria database"}, "ground_state": {"method": "r²SCAN+rVV10", "program": "our DFT code", "energy_above_hull_meV_per_atom": 40, "magnetic_order": "none"}, "notes_on_the_results": {"notes": ["Part of Sc 3d lies far down, among the s bands, which pull its lower mark down to −9.6 eV, and can pull its centre too, which comes out at −2.94 eV, so neither is given as a value.", "Part of Sn 5p lies far down, among the s bands, which pull its lower mark down to −14.5 eV, and can pull its centre too, which comes out at −4.61 eV, so neither is given as a value."]}, "run_times": {"this_property": ["Our DFT code, r²SCAN+rVV10 single point with density of states (18 atoms, 48 k-points, 405-point k-mesh for the density of states): 25 s on 16 vCPUs (Intel Xeon)."]}}